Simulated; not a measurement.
{"material": "amorphous SiO₂/largely crystalline HfO₂ with an oxide layer of 75% Rb and 25% Y", "family": "dipole layers between amorphous silica and largely crystalline hafnia", "design": {"dopant": "Rb", "codopant": "Y", "share": 25}, "added_cations_1e14_per_cm2": {"Rb": 5.44, "Y": 1.81}, "method": "Learned potentials made this structure. NEP89 quenched the two films, and PET-MAD relaxed them, and then, with every mass set to 25 u, melted the middle of the stack at 5000 K, held it at 3200 K for 4.5 ps, cooled it to 1400 K in 9 ps and then to 100 K, and relaxed it. r²SCAN at 500 eV (PAW, Γ point, dipole correction) then relaxed it for up to 12 steps, towards 0.12 eV/Å. Atoms tagged 0 stayed where the potentials put them, and those tagged 2 moved as one body. The undoped stacks' and crystalline oxides' values were calculated beforehand in the DFT code, with the same PAW files. A threshold shift is the vacuum step of a blank, which is the same stack with a layer of HfO₂, less this stack's.", "check_against_measurements": "This method missed its check: for six elements, differences between mean shifts were 0.32 V off, where 0.25 was allowed and predicting no change gives 0.44. That supports a large change's direction, and not its size. The other quantities are unchecked. No measured shift was compared for Rb. Measured with Y alone, in other stacks: −0.14 V for 0.1 nm of its oxide, and −0.22 V for 0.7 nm (Zheng et al., IEEE Transactions on Electron Devices, 2022).", "limits": "There is no silicon channel, gate metal or fixed charge, and the layer was put at the interface by hand. The potentials have no explicit long-range electrostatics. PET-MAD's energies favour large dipoles more than r²SCAN's do, so it probably exaggerates differences between layers. The slab's free faces can set its gap. The melt's height is fixed by an assumed volume for each oxide, which the added thickness mostly repeats.", "note": "This is one small glass. Its step scatters from glass to glass by 0.6 to 1.2 V, depending on the layer, so only the mean of many is a prediction. A state's shares are as the DFT code divides it among the atoms, and another division would give other shares.", "zero_of_the_shifts": "The blank only adds HfO₂ to HfO₂, which should shift nothing, yet its vacuum step lies 0.26 ± 0.05 V from that of the stack with no layer, for an unknown cause. So the zero of these shifts is unsure by about that much, and those from the blank were mostly more negative than the measured ones.", "threshold_shift_of_all_cells_V": {"mean": -1.668, "standard_error": 0.107, "cells": 122, "mean_from_the_stack_with_no_layer": -1.406}, "r2SCAN": {"vacuum_step_hafnia_less_silica_eV": 0.609, "slab_gap_eV": 2.996, "highest_filled_state_shares": {"O": 0.94, "Si": 0.0, "Hf": 0.06, "Rb": 0.0, "Y": 0.0}, "lowest_empty_state_shares": {"O": 0.59, "Si": 0.25, "Hf": 0.01, "Rb": 0.15, "Y": 0.0}, "threshold_shift_V": -1.575, "largest_force_left_eV_per_angstrom": 0.104, "dopants": {"Rb": {"effective_coordination_number": 4.98, "oxygen_bond_angstrom": 2.874, "share_of_its_oxygens_on_Si": 0.42, "share_of_its_oxygens_on_Hf": 0.62}, "Y": {"effective_coordination_number": 5.27, "oxygen_bond_angstrom": 2.237, "share_of_its_oxygens_on_Si": 0.25, "share_of_its_oxygens_on_Hf": 0.75}}, "Si_O_Si_bridges": 47, "oxygens_on_one_Si": 3, "O_O_bonds": 0}, "HSE06_on_that_structure": {"vacuum_step_hafnia_less_silica_eV": 0.589, "slab_gap_eV": 3.89}, "structure_from_the_learned_potentials": {"cell_angstrom": [10.5, 10.5, 29.0], "elements": "O Si Si Si O O O Si O O O O O O O Si O O Si Si O O Si O O Si O O Si O Si O Si O Si O O O Si O O O O O Si Si O O O Si O O O O Si O O Si O O O O O Si O Si O Si Si Si O O O O Hf O O O Hf Hf O Hf O Hf Hf O O Hf O O O O Hf O O O O Hf Hf O O O Hf O O Hf O O O O Hf O Hf Hf O O Hf Hf Hf O O O O O O O O O Hf O O Hf Hf Hf Hf O O O O Hf O O O O Rb Rb Rb Y Rb O O O O Rb Rb O Y O", "tags": "00010101100101010011101101110001011110000001000010010101011110101100010112121211111222221212111212222222112122211212121121221211112122121122211111111111111111", "positions_angstrom": [[7.743, 0.365, 5.43], [9.655, 6.299, 8.049], [7.18, 1.645, 6.305], [8.518, 5.644, 10.943], [1.966, 5.513, 5.632], [2.794, 4.061, 9.587], [10.245, 7.582, 7.264], [2.71, 9.728, 10.148], [1.884, 0.549, 10.689], [6.762, 8.245, 5.236], [7.498, 1.3, 7.883], [9.744, 0.702, 10.629], [8.402, 5.485, 7.398], [5.434, 1.522, 11.735], [0.429, 5.288, 7.971], [9.527, 0.812, 12.269], [3.124, 0.401, 6.657], [3.268, 7.054, 7.395], [9.419, 8.232, 12.423], [2.599, 4.914, 10.935], [6.91, 5.23, 10.779], [9.973, 4.476, 5.679], [5.452, 5.979, 10.972], [5.795, 7.154, 12.025], [5.882, 6.712, 7.223], [1.052, 7.622, 11.413], [8.659, 6.748, 12.075], [6.903, 10.247, 10.056], [1.796, 0.036, 7.527], [5.55, 1.588, 6.106], [4.544, 6.226, 7.981], [2.351, 8.573, 11.224], [3.195, 3.532, 8.073], [9.147, 6.276, 9.59], [0.212, 3.436, 11.647], [0.065, 2.132, 12.655], [0.455, 7.504, 12.974], [1.057, 1.199, 8.421], [6.973, 10.341, 8.432], [4.412, 6.795, 5.096], [4.245, 4.676, 7.599], [9.366, 8.758, 5.244], [4.045, 2.17, 8.182], [4.1, 5.195, 11.593], [7.913, 9.271, 5.825], [8.308, 4.665, 6.001], [7.144, 5.593, 5.198], [2.264, 9.379, 8.572], [1.68, 4.095, 12.065], [2.872, 6.86, 5.817], [5.365, 10.351, 8.074], [4.838, 6.488, 9.556], [7.734, 9.245, 7.474], [4.267, 10.01, 10.374], [6.051, 6.814, 5.611], [0.489, 2.868, 10.172], [7.751, 3.126, 5.975], [6.32, 8.286, 13.072], [9.918, 9.86, 12.891], [7.931, 8.505, 13.35], [10.196, 8.336, 10.876], [1.903, 3.441, 7.061], [9.406, 4.378, 11.552], [0.908, 4.65, 6.538], [1.649, 6.232, 10.789], [5.618, 0.098, 11.058], [0.64, 10.018, 6.556], [0.274, 8.526, 6.064], [4.538, 0.976, 7.224], [0.611, 1.279, 9.949], [1.712, 7.989, 5.426], [8.182, 1.331, 12.914], [8.559, 5.705, 18.157], [2.262, 5.816, 22.082], [4.688, 2.313, 19.853], [10.236, 2.32, 21.876], [3.468, 2.752, 17.415], [2.263, 9.316, 22.085], [10.104, 2.261, 19.708], [2.143, 4.044, 18.474], [0.822, 5.73, 18.124], [7.434, 4.07, 18.814], [3.304, 5.714, 18.035], [3.729, 9.315, 23.483], [6.393, 0.572, 22.381], [7.508, 2.323, 22.083], [4.981, 5.821, 21.898], [6.393, 7.57, 22.381], [0.686, 2.681, 18.042], [5.024, 0.569, 23.855], [6.068, 5.61, 18.289], [7.839, 4.072, 23.899], [7.338, 0.694, 18.362], [6.131, 4.073, 20.33], [6.416, 7.926, 16.893], [7.506, 9.321, 22.086], [5.894, 9.725, 12.438], [3.729, 2.314, 23.483], [8.986, 2.32, 23.463], [10.278, 7.57, 23.83], [7.838, 0.573, 23.898], [10.234, 5.819, 21.876], [3.728, 5.815, 23.48], [4.98, 9.32, 21.9], [0.95, 7.444, 20.214], [9.955, 9.341, 19.711], [2.581, 7.564, 23.899], [6.096, 7.541, 20.13], [2.581, 4.065, 23.898], [5.024, 7.566, 23.856], [1.149, 0.565, 22.364], [4.487, 0.324, 15.203], [10.046, 5.797, 19.756], [1.149, 4.065, 22.361], [3.22, 8.332, 16.834], [2.58, 0.564, 23.904], [4.645, 5.839, 19.684], [8.986, 5.819, 23.463], [5.037, 1.845, 16.521], [8.925, 4.06, 20.133], [10.279, 4.067, 23.832], [8.924, 7.515, 19.966], [10.276, 0.57, 23.831], [5.024, 4.068, 23.857], [3.533, 7.606, 19.693], [4.982, 2.322, 21.9], [3.592, 4.028, 19.932], [0.55, 8.845, 18.077], [7.367, 7.37, 18.583], [0.962, 4.085, 20.217], [2.264, 2.314, 22.085], [2.024, 7.399, 18.378], [1.148, 7.566, 22.361], [8.985, 9.319, 23.463], [4.947, 9.065, 16.234], [7.508, 5.82, 22.084], [6.009, 2.518, 18.232], [5.258, 10.385, 17.773], [7.839, 7.57, 23.898], [6.393, 4.071, 22.382], [10.234, 9.32, 21.876], [3.47, 0.846, 19.757], [0.758, 0.534, 20.212], [7.071, 0.926, 16.199], [2.956, 1.711, 13.078], [2.724, 6.663, 14.432], [9.498, 2.787, 15.716], [6.304, 1.18, 13.84], [6.201, 5.53, 15.447], [5.486, 2.896, 14.93], [6.178, 0.678, 20.168], [8.507, 2.435, 18.17], [8.858, 0.608, 19.772], [9.205, 9.08, 15.811], [1.985, 0.457, 17.444], [8.169, 9.296, 18.3], [4.566, 9.535, 19.787], [5.443, 8.103, 14.406]]}, "structure_after_r2SCAN": {"cell_angstrom": [10.5, 10.5, 29.0], "elements": "O Si Si Si O O O Si O O O O O O O Si O O Si Si O O Si O O Si O O Si O Si O Si O Si O O O Si O O O O O Si Si O O O Si O O O O Si O O Si O O O O O Si O Si O Si Si Si O O O O Hf O O O Hf Hf O Hf O Hf Hf O O Hf O O O O Hf O O O O Hf Hf O O O Hf O O Hf O O O O Hf O Hf Hf O O Hf Hf Hf O O O O O O O O O Hf O O Hf Hf Hf Hf O O O O Hf O O O O Rb Rb Rb Y Rb O O O O Rb Rb O Y O", "tags": "00010101100101010011101101110001011110000001000010010101011110101100010112121211111222221212111212222222112122211212121121221211112122121122211111111111111111", "positions_angstrom": [[7.743, 0.365, 5.43], [9.655, 6.299, 8.049], [7.18, 1.645, 6.305], [8.54, 5.622, 10.942], [1.966, 5.513, 5.632], [2.822, 4.052, 9.585], [10.245, 7.582, 7.264], [2.752, 9.749, 10.141], [1.976, 0.598, 10.67], [6.762, 8.245, 5.236], [7.498, 1.3, 7.883], [9.827, 0.691, 10.594], [8.402, 5.485, 7.398], [5.504, 1.553, 11.665], [0.429, 5.288, 7.971], [9.648, 0.799, 12.235], [3.124, 0.401, 6.657], [3.268, 7.054, 7.395], [9.475, 8.241, 12.341], [2.636, 4.937, 10.916], [6.934, 5.202, 10.764], [9.973, 4.476, 5.679], [5.492, 5.974, 10.948], [5.852, 7.204, 11.907], [5.882, 6.712, 7.223], [1.078, 7.624, 11.323], [8.709, 6.738, 12.051], [6.932, 10.223, 10.037], [1.796, 0.036, 7.527], [5.55, 1.588, 6.106], [4.544, 6.226, 7.981], [2.373, 8.592, 11.204], [3.195, 3.532, 8.073], [9.151, 6.265, 9.579], [0.261, 3.446, 11.634], [0.19, 2.119, 12.615], [0.486, 7.488, 12.873], [1.057, 1.199, 8.421], [6.973, 10.341, 8.432], [4.412, 6.795, 5.096], [4.245, 4.676, 7.599], [9.366, 8.758, 5.244], [4.045, 2.17, 8.182], [4.136, 5.207, 11.576], [7.913, 9.271, 5.825], [8.308, 4.665, 6.001], [7.144, 5.593, 5.198], [2.264, 9.379, 8.572], [1.703, 4.155, 12.047], [2.872, 6.86, 5.817], [5.365, 10.351, 8.074], [4.851, 6.476, 9.539], [7.734, 9.245, 7.474], [4.311, 9.995, 10.344], [6.051, 6.814, 5.611], [0.539, 2.891, 10.153], [7.751, 3.126, 5.975], [6.394, 8.301, 12.978], [10.059, 9.849, 12.834], [8.003, 8.599, 13.171], [10.223, 8.332, 10.776], [1.903, 3.441, 7.061], [9.436, 4.358, 11.53], [0.908, 4.65, 6.538], [1.708, 6.257, 10.682], [5.649, 0.115, 11.038], [0.64, 10.018, 6.556], [0.274, 8.526, 6.064], [4.538, 0.976, 7.224], [0.68, 1.303, 9.958], [1.712, 7.989, 5.426], [8.298, 1.347, 12.799], [8.826, 5.72, 18.037], [2.544, 5.834, 21.939], [4.989, 2.349, 19.76], [10.517, 2.339, 21.733], [3.599, 2.898, 17.012], [2.545, 9.335, 21.942], [10.362, 2.269, 19.564], [2.374, 4.077, 18.298], [1.076, 5.753, 17.964], [7.707, 4.089, 18.676], [3.572, 5.758, 17.882], [4.011, 9.333, 23.34], [6.675, 0.59, 22.238], [7.79, 2.342, 21.94], [5.262, 5.84, 21.755], [6.675, 7.588, 22.238], [0.908, 2.711, 17.89], [5.306, 0.587, 23.712], [6.329, 5.639, 18.208], [8.121, 4.09, 23.756], [7.579, 0.693, 18.217], [6.406, 4.07, 20.189], [6.664, 7.933, 16.778], [7.788, 9.34, 21.943], [5.902, 9.736, 12.401], [4.01, 2.333, 23.34], [9.267, 2.338, 23.32], [10.56, 7.589, 23.687], [8.119, 0.591, 23.755], [10.516, 5.838, 21.732], [4.009, 5.834, 23.337], [5.262, 9.339, 21.756], [1.213, 7.458, 20.062], [10.211, 9.364, 19.569], [2.862, 7.583, 23.756], [6.346, 7.577, 19.992], [2.863, 4.084, 23.755], [5.306, 7.585, 23.713], [1.431, 0.584, 22.22], [4.665, 0.318, 15.095], [10.307, 5.81, 19.621], [1.43, 4.083, 22.218], [3.469, 8.365, 16.712], [2.862, 0.583, 23.76], [4.893, 5.874, 19.574], [9.267, 5.837, 23.32], [5.186, 1.86, 16.415], [9.186, 4.066, 19.989], [10.561, 4.085, 23.688], [9.181, 7.533, 19.836], [10.558, 0.588, 23.688], [5.306, 4.087, 23.714], [3.789, 7.635, 19.556], [5.263, 2.34, 21.757], [3.865, 4.03, 19.711], [0.786, 8.855, 17.914], [7.628, 7.381, 18.466], [1.232, 4.111, 20.063], [2.545, 2.332, 21.942], [2.267, 7.42, 18.253], [1.43, 7.585, 22.218], [9.266, 9.338, 23.32], [5.202, 9.091, 16.147], [7.789, 5.839, 21.941], [6.204, 2.558, 18.056], [5.526, 10.405, 17.65], [8.12, 7.588, 23.754], [6.675, 4.089, 22.238], [10.516, 9.338, 21.733], [3.742, 0.927, 19.485], [1.02, 0.548, 20.041], [7.295, 0.872, 16.01], [3.152, 1.878, 13.117], [2.824, 7.178, 14.22], [9.607, 2.881, 15.564], [6.478, 1.159, 13.812], [5.381, 5.488, 15.76], [5.689, 2.881, 14.824], [6.437, 0.702, 20.022], [8.723, 2.438, 18.016], [9.105, 0.629, 19.624], [9.332, 8.964, 15.685], [2.174, 0.486, 17.234], [8.425, 9.312, 18.168], [4.789, 9.572, 19.671], [5.58, 8.071, 14.325]]}, "run_times": ["melt and quench of 2 cells with the learned potential PET-MAD, 64 runs (158 atoms): 3,027 to 5,849 s each on 4 vCPUs (AMD EPYC).", "r²SCAN relaxation, 123 runs (158 atoms): 144 to 1,060 s each on 16 vCPUs (AMD EPYC, Intel Xeon).", "HSE06 single point, 4 runs (158 atoms): 428 to 952 s each on 16 vCPUs (AMD EPYC, Intel Xeon)."]}